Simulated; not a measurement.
{"formula": "ScRhPdCu", "space_group": "Pmmm", "property": "relaxed structure and formation energy", "method": {"name": "r²SCAN", "program": "dft", "known_error": "On alloys and other crystals with few anions or none in our tests, it missed measured formation enthalpies by 0.05 eV per atom and volumes by 1.5% on average. Its competing phases and elements may have used any of our builds. Put on one zero, their energies agreed within 0.13 meV per atom in nine of ten, but about one magnetic run in fifty ended in another state."}, "notes": ["A learned potential took the relaxation's first steps, and DFT finished it. No distortion of lower symmetry was looked for, except any that an order of spins or orbitals brings, so the crystal may be unstable against one.", "The hull is built from a list of measured and predicted phases of these elements, in the same method. Most of those were relaxed by a learned potential and then loosely by DFT, which in a few left the potential's cell as it was.", "In our tests the cohesive energies of 22 transition metals missed by 0.4 eV per atom on average, and a compound carries its elements' errors in proportion.", "The states at the Fermi level are averaged over about 0.1 eV.", "Our list of phases has no other structure of this formula, so none was compared."], "values": {"formation_energy_eV_per_atom": -0.668, "energy_above_hull_meV_per_atom": 10, "cohesive_energy_eV_per_atom": 5.03, "band_gap_eV": 0.0, "states_at_fermi_level_per_eV_per_atom": 0.46, "unenhanced_sommerfeld_coefficient_mJ_per_K2_per_mol_of_atoms": 1.09, "density_g_per_cm3": 9.02, "volume_Å3_per_atom": 14.63, "magnetic_order": "none", "dimensions_of_bonding": 3, "is_polar": false, "nearest_neighbours_Å": {"Pd–Cu": 2.68, "Sc–Rh": 2.68}, "neighbours": {"Sc": "4 Rh at 2.68 Å, 4 Pd at 2.74 Å and 4 Cu at 2.84 Å [cuboctahedron]", "Rh": "4 Sc at 2.68 Å, 4 Cu at 2.74 Å and 4 Pd at 2.84 Å [cuboctahedron]", "Pd": "4 Cu at 2.68 Å, 4 Sc at 2.74 Å and 4 Rh at 2.84 Å [cuboctahedron]", "Cu": "4 Pd at 2.68 Å, 4 Rh at 2.74 Å and 4 Sc at 2.84 Å [cuboctahedron]"}, "shortest_distances_of_other_pairs_Å": {"Sc–Sc": 3.63, "Rh–Rh": 3.63, "Pd–Pd": 3.63, "Cu–Cu": 3.63}, "lowest_mixture_of_other_formulas": [{"formula": "Sc2Pd5Cu", "space_group": "Pbam", "share_of_atoms": 0.4, "formation_energy_eV_per_atom": -0.832, "structure_is_by_analogy": true}, {"formula": "Sc5Rh6Cu", "space_group": "Immm", "share_of_atoms": 0.267, "formation_energy_eV_per_atom": -0.919, "structure_is_by_analogy": true}, {"formula": "Cu", "share_of_atoms": 0.178}, {"formula": "ScRh3", "space_group": "Pm-3m", "share_of_atoms": 0.156, "formation_energy_eV_per_atom": -0.646, "structure_is_from": "the Materials Project"}], "energy_above_that_mixture_meV_per_atom": 10}, "structure": {"cell": {"a": 3.627, "b": 3.939, "c": 4.096}, "sites": [["Sc", "1a", 0, 0, 0], ["Rh", "1f", 0.5, 0.5, 0], ["Pd", "1d", 0.5, 0, 0.5], ["Cu", "1g", 0, 0.5, 0.5]], "relaxed_in": "r²SCAN", "before_relaxation": {"source": "a calculated one from the Alexandria database", "space_group": "Pmmm", "cell": {"a": 3.654, "b": 4.002, "c": 4.135}, "sites": [["Sc", "1a", 0, 0, 0], ["Rh", "1f", 0.5, 0.5, 0], ["Pd", "1d", 0.5, 0, 0.5], ["Cu", "1g", 0, 0.5, 0.5]]}}, "notes_on_the_results": {"notes": ["The formation energy is relative to hcp Sc (ferromagnetic in r²SCAN, unlike the real metal; the moments lower that metal by about 40 meV per Sc atom), fcc Rh, fcc Pd (ferromagnetic in r²SCAN, unlike the real metal; the moments lower that metal by about 10 meV per Pd atom) and fcc Cu.", "No lower state came from starting with parallel or opposed spins."]}, "run_times": {"relaxation_and_ground_state": ["The learned potential PET-MAD, first guess at the structure, which DFT may not use (4 atoms): 15 s on 4 vCPUs (AMD EPYC).", "r²SCAN single point, 11 runs: from 7 s (4 atoms, 560 k-points, light settings) to 18 s (8 atoms, 280 k-points, spin-polarised, light settings) on 4 vCPUs (AMD EPYC), summing to 2.1 min.", "r²SCAN relaxation (4 atoms, 640 k-points, 5 steps): 15 s on 4 vCPUs (AMD EPYC).", "r²SCAN relaxation (4 atoms, 3,432 k-points, 7 steps): 19 s on 16 vCPUs (AMD EPYC).", "r²SCAN single point with band energies (4 atoms, 720 k-points, bands at 576 k-points): 13 s on 4 vCPUs (AMD EPYC).", "Together these used 16 vCPU-minutes."]}}